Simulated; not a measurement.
{"material": "P6₃mc BeO(10-10) on R-3c GaF₃(11-20)", "family": "junctions of semiconductors and insulators", "design": {"substrate": "GaF3", "film": "BeO", "fit": 1}, "method": "One abrupt interface between two stoichiometric slabs in vacuum, at 0 K, with the film strained to the substrate. Indices are on the axes of each space group's standard setting. Each crystal was relaxed beforehand in r²SCAN+rVV10 in VASP. The learned potential PET-MAD ranked its faces and endings, and with D3 chose the arrangement, and but for magnetic metals and some other magnets set the film's thinning and inner displacements and each slab's far face, which DFT holds as they are. r²SCAN+rVV10 in our DFT code (PAW, 480 eV, dipole correction) relaxed up to 6 Å on each side of the interface, and the same atoms of each slab alone, for up to three pairs of endings. The values are those of the pair with the highest work of separation less the cost of its two cuts, which is the potential's less what the bare slabs gain in DFT. Band edges are those of the unstrained bulk crystals in HSE06, plus any spin–orbit shift from r²SCAN in VASP, lined up by the atoms' potentials in each slab's middle, and followed to the interface along any field there.", "check_against_measurements": {"summary": "The valence offsets were compared with published measurements on 103 pairs, whatever face was measured, and the conduction offsets on 40, many of them derived from measured gaps. They were 0.91 and 0.93 eV off (root mean square). Half of the valence offsets were within 0.38 eV, but 19 missed by over 1 eV, and the worst by 3.9 eV. Sorted afterwards, those with a face that is said to be made neutral by a partly filled plane, or with a warning of a field, did no better than predicting no change, and those with a gap of over 6 eV were about 1.2 eV off. The work and the dipole are unchecked. About a fifth of the library was added after this comparison: most of its magnets, ordered alloys and semimetals, every crystal of over 24 atoms, and those with Pr, Nd or a noble gas.", "properties": {"valence offset": {"bar": "missed, with a mean error in a change of 0.92 eV, against a bar of 0.35 and 1.76 for predicting no change", "least_change_taken_as_resolved": "0.95 eV"}, "conduction offset": {"bar": "missed, with a mean error in a change of 0.70 eV, against a bar of 0.35 and 1.42 for predicting no change", "least_change_taken_as_resolved": "0.95 eV"}}}, "known_limit": "Our DFT code often warns that a k-mesh, which is shifted off Γ, lacks the crystal's symmetry. For 107 bulk crystals with that warning, the HSE06 gaps were within 0.1 eV of VASP's. Its effect on the slabs is untested.", "warnings": ["Nothing tests how far the two crystals would react in time, or whether this interface could be grown. Other faces, endings or oxygen contents can give very different values."], "caution": "Some of these results are doubtful; see the notes after them.", "substrate": {"formula": "GaF3", "space_group": "R-3c", "lattice_lengths_A": [4.829, 4.829, 13.186], "face": "(11-20)", "cells_in_the_ending": 1, "outer_planes_before_relaxing": "F₃, Ga₂ at 0.9 Å, F₃ at 1.7 Å, F₃ at 2.5 Å", "on_the_relaxed_bare_face": "each element's outermost atom lies at a depth of 0.0 Å for F and 1.4 Å for Ga", "hse06_gap_eV": 7.76, "r2scan_rvv10_gap_without_spin_orbit_coupling_eV": 6.19, "spin_orbit_coupling_included": true, "bare_ionisation_energy_eV": 13.41, "bare_electron_affinity_eV": 5.65}, "film": {"formula": "BeO", "space_group": "P6_3mc", "lattice_lengths_A": [2.689, 2.689, 4.366], "face": "(10-10)", "cells_in_the_ending": 1, "outer_planes_before_relaxing": "BeO, BeO at 0.8 Å, BeO at 2.3 Å", "on_the_relaxed_bare_face": "each element's outermost atom lies at a depth of 0.0 Å for O and 0.2 Å for Be", "note": "The lattice lengths are the unstrained crystal's, and the bare levels the strained film's.", "hse06_gap_eV": 9.59, "r2scan_rvv10_gap_without_spin_orbit_coupling_eV": 8.51, "spin_orbit_coupling_included": false, "bare_ionisation_energy_eV": 8.51, "bare_electron_affinity_eV": -1.08}, "fit": "3 cells of BeO(10-10) on 1 of GaF₃(11-20), with [1-213] along [1-10-1], in 36.8 Å² and 148 atoms; the film is strained by +3.7% and +0.7% in the plane and −1.0% along its normal", "values": {"valence_offset_eV": 2.06, "conduction_offset_eV": 3.89, "work_of_separation_J_per_m2": 1.32, "shortest_distance_across_A": 1.55, "interface_dipole_eV": -2.84, "alignment": "staggered (type II), with the lower conduction edge in GaF₃ and the higher valence edge in BeO"}, "standard_errors": {}, "definitions": {"valence_offset_eV": "The film's valence edge less the substrate's.", "conduction_offset_eV": "The film's conduction edge less the substrate's.", "work_of_separation_J_per_m2": "The energy to part the interface into two relaxed slabs, with the film still strained.", "shortest_distance_across_A": "The shortest distance between an atom of the substrate and one of the film.", "interface_dipole_eV": "How far joining raises the film's levels against the substrate's, from where a common vacuum level puts them."}, "search": ["the learned potential PET-MAD, with D3's dispersion, relaxed 32 placings, and has a work of separation of 1.30 J/m² for this one", "GaF₃ ends, before relaxing and in one cell of its face, in F₃, Ga₂ at 0.9 Å, F₃ at 1.7 Å, F₃ at 2.5 Å", "BeO ends, before relaxing and in one cell of its face, in BeO, BeO at 0.8 Å, BeO at 2.3 Å"], "other_endings": [], "bonding": "shortest distance across 1.55 Å (Be–F, the film's atom first); contacts within 1.17 times their covalent radii and 0.7 Å of both atoms' shortest: Be–F 8.2 per nm² at 1.55–1.72 Å, O–Ga 5.4 per nm² at 2.05–2.09 Å", "structure": {"cell_A": [[5.205, 0.0, 0.0], [0.725, 7.063, 0.0], [0.0, 0.0, 48.0]], "symbols": "F F F Ga Ga F F F F F F Ga Ga F F F F F F Ga Ga F F F F F F Ga Ga F F F F F F Ga Ga F F F F F F Ga Ga F F F F F F Ga Ga F F F F F F Ga Ga F F F Be O Be O Be O Be O Be O Be O Be O Be O Be O Be O Be O Be O Be O Be O Be O Be O Be O Be O Be O Be O Be O Be O Be O Be O Be O Be O Be O Be O Be O Be O Be O Be O Be O Be O Be O Be O Be O Be O Be O Be O Be O Be O", "substrate_atoms": 64, "positions_from_the_learned_potential_A": [[4.01, 6.33, 6.59], [2.01, 4.22, 6.72], [2.81, 1.77, 7.42], [2.91, 3.57, 8.04], [3.36, 7.04, 8.02], [3.16, 5.3, 8.84], [0.98, 0.4, 8.76], [4.58, 3.15, 8.77], [1.91, 3.02, 9.53], [3.66, 0.49, 9.49], [0.56, 5.29, 9.75], [0.75, 7.05, 10.38], [5.54, 3.54, 10.38], [5.37, 1.77, 11.0], [3.95, 3.99, 11.27], [2.35, 6.61, 11.26], [4.93, 6.59, 11.92], [1.36, 3.99, 11.92], [2.78, 1.77, 12.17], [2.96, 3.53, 12.81], [3.33, 7.06, 12.81], [3.15, 5.3, 13.47], [1.0, 0.48, 13.69], [4.57, 3.05, 13.69], [1.97, 3.05, 14.35], [3.6, 0.48, 14.35], [0.54, 5.3, 14.57], [0.72, 7.06, 15.23], [0.36, 3.53, 15.23], [0.18, 1.77, 15.89], [3.96, 4.01, 16.11], [2.33, 6.58, 16.11], [4.93, 6.58, 16.77], [1.36, 4.01, 16.77], [2.78, 1.77, 16.99], [2.96, 3.53, 17.64], [3.33, 7.06, 17.64], [3.15, 5.3, 18.3], [1.0, 0.48, 18.52], [4.57, 3.05, 18.52], [1.97, 3.05, 19.18], [3.6, 0.48, 19.18], [0.54, 5.3, 19.4], [0.72, 7.06, 20.06], [0.36, 3.53, 20.06], [5.37, 1.76, 20.71], [3.99, 4.02, 20.95], [2.31, 6.58, 20.93], [4.89, 6.61, 21.6], [1.4, 3.98, 21.6], [2.74, 1.77, 21.88], [3.04, 3.52, 22.48], [3.26, 7.06, 22.47], [3.1, 5.29, 23.1], [0.89, 0.42, 23.33], [4.66, 3.03, 23.35], [2.01, 3.16, 24.1], [3.48, 0.53, 24.04], [5.46, 5.29, 24.14], [5.76, 6.98, 24.84], [0.48, 3.64, 24.96], [0.47, 1.59, 25.53], [3.99, 3.56, 25.59], [2.25, 6.18, 25.44], [2.62, 0.82, 41.21], [1.36, 0.02, 41.41], [2.36, 5.61, 40.81], [0.95, 4.71, 40.78], [4.19, 6.77, 39.15], [2.8, 5.89, 39.16], [1.61, 6.78, 38.44], [5.4, 5.89, 38.45], [2.73, 0.89, 36.89], [2.05, 7.06, 36.88], [2.34, 5.6, 36.12], [0.94, 4.71, 36.14], [4.2, 6.78, 34.59], [2.8, 5.89, 34.57], [1.6, 6.78, 33.82], [5.4, 5.88, 33.84], [2.73, 0.89, 32.28], [2.05, 7.06, 32.27], [2.34, 5.6, 31.52], [0.94, 4.71, 31.53], [4.21, 6.76, 29.96], [2.8, 5.89, 29.98], [3.07, 4.45, 29.23], [1.68, 3.56, 29.27], [2.72, 0.92, 27.64], [1.36, 0.01, 27.7], [2.27, 5.6, 26.89], [0.94, 4.55, 26.79], [1.12, 3.17, 41.21], [5.07, 2.37, 41.41], [0.15, 0.9, 40.81], [3.93, 0.0, 40.78], [1.97, 2.06, 39.15], [0.59, 1.18, 39.16], [4.6, 2.08, 38.44], [3.19, 1.18, 38.45], [1.23, 3.25, 36.89], [5.04, 2.35, 36.88], [0.12, 0.89, 36.12], [4.65, 7.06, 36.14], [1.98, 2.07, 34.59], [0.58, 1.18, 34.57], [4.58, 2.07, 33.82], [3.18, 1.18, 33.84], [1.23, 3.25, 32.28], [5.04, 2.35, 32.27], [0.12, 0.89, 31.52], [4.65, 7.06, 31.53], [1.99, 2.07, 29.98], [0.59, 1.18, 29.98], [1.61, 6.77, 29.23], [5.41, 5.88, 29.17], [1.25, 3.2, 27.72], [5.0, 2.38, 27.76], [0.18, 0.98, 27.09], [4.9, 7.02, 26.72], [4.84, 5.53, 41.21], [3.57, 4.73, 41.41], [3.86, 3.26, 40.81], [2.44, 2.36, 40.78], [0.48, 4.42, 39.15], [4.3, 3.54, 39.16], [3.1, 4.43, 38.44], [1.69, 3.53, 38.45], [4.94, 5.6, 36.89], [3.54, 4.71, 36.88], [3.84, 3.25, 36.12], [2.43, 2.35, 36.14], [0.49, 4.42, 34.59], [4.29, 3.53, 34.57], [3.09, 4.42, 33.82], [1.69, 3.53, 33.84], [4.94, 5.6, 32.28], [3.54, 4.71, 32.27], [3.84, 3.25, 31.52], [2.43, 2.35, 31.53], [0.48, 4.43, 29.97], [4.27, 3.55, 29.98], [4.57, 2.07, 29.27], [3.21, 1.14, 29.24], [4.95, 5.57, 27.54], [3.5, 4.78, 27.66], [3.7, 3.22, 27.07], [2.42, 2.35, 27.11]], "relaxed_positions_A": [[4.01, 6.33, 6.59], [2.01, 4.22, 6.72], [2.81, 1.77, 7.42], [2.91, 3.57, 8.04], [3.36, 7.04, 8.02], [3.16, 5.3, 8.84], [0.98, 0.4, 8.76], [4.58, 3.15, 8.77], [1.91, 3.02, 9.53], [3.66, 0.49, 9.49], [0.56, 5.29, 9.75], [0.75, 7.05, 10.38], [5.54, 3.54, 10.38], [5.37, 1.77, 11.0], [3.95, 3.99, 11.27], [2.35, 6.61, 11.26], [4.93, 6.59, 11.92], [1.36, 3.99, 11.92], [2.78, 1.77, 12.17], [2.96, 3.53, 12.81], [3.33, 7.06, 12.81], [3.15, 5.3, 13.47], [1.0, 0.48, 13.69], [4.57, 3.05, 13.69], [1.97, 3.05, 14.35], [3.6, 0.48, 14.35], [0.54, 5.3, 14.57], [0.72, 7.06, 15.23], [0.36, 3.53, 15.23], [0.18, 1.77, 15.89], [3.96, 4.01, 16.11], [2.33, 6.58, 16.11], [4.93, 6.58, 16.77], [1.36, 4.01, 16.77], [2.78, 1.77, 16.99], [2.96, 3.53, 17.64], [3.33, 7.06, 17.64], [3.15, 5.3, 18.3], [1.0, 0.48, 18.52], [4.57, 3.05, 18.52], [1.97, 3.05, 19.18], [3.6, 0.48, 19.18], [0.54, 5.3, 19.4], [0.72, 7.06, 20.06], [0.36, 3.53, 20.06], [5.38, 1.76, 20.7], [3.98, 4.01, 20.93], [2.32, 6.58, 20.91], [4.88, 6.62, 21.58], [1.41, 3.97, 21.58], [2.74, 1.77, 21.86], [3.04, 3.51, 22.48], [3.26, 7.06, 22.46], [3.11, 5.29, 23.08], [0.89, 0.41, 23.31], [4.65, 3.03, 23.33], [2.0, 3.15, 24.07], [3.49, 0.52, 24.02], [5.47, 5.29, 24.14], [5.77, 6.97, 24.84], [0.49, 3.64, 24.96], [0.48, 1.6, 25.51], [3.99, 3.57, 25.57], [2.26, 6.18, 25.43], [2.62, 0.83, 41.21], [1.36, 0.03, 41.41], [2.37, 5.62, 40.82], [0.95, 4.72, 40.78], [4.19, 6.78, 39.15], [2.81, 5.9, 39.16], [1.61, 6.79, 38.44], [5.4, 5.89, 38.45], [2.73, 0.9, 36.89], [2.05, 7.07, 36.88], [2.34, 5.61, 36.13], [0.94, 4.71, 36.14], [4.2, 6.78, 34.59], [2.8, 5.89, 34.57], [1.6, 6.78, 33.82], [5.4, 5.89, 33.84], [2.73, 0.9, 32.28], [2.05, 7.07, 32.27], [2.34, 5.61, 31.52], [0.94, 4.71, 31.53], [4.21, 6.77, 29.96], [2.8, 5.9, 29.98], [3.08, 4.46, 29.22], [1.68, 3.56, 29.26], [2.71, 0.94, 27.64], [1.36, 0.02, 27.69], [2.27, 5.6, 26.88], [0.94, 4.56, 26.78], [1.13, 3.18, 41.21], [5.07, 2.38, 41.41], [0.15, 0.91, 40.82], [3.93, 0.01, 40.78], [1.97, 2.07, 39.15], [0.59, 1.19, 39.16], [4.6, 2.08, 38.44], [3.19, 1.19, 38.45], [1.23, 3.25, 36.89], [5.04, 2.36, 36.88], [0.13, 0.9, 36.13], [4.65, 7.07, 36.14], [1.98, 2.07, 34.59], [0.58, 1.18, 34.57], [4.58, 2.07, 33.82], [3.18, 1.18, 33.84], [1.23, 3.25, 32.28], [5.04, 2.36, 32.27], [0.13, 0.9, 31.52], [4.65, 7.07, 31.53], [1.99, 2.07, 29.98], [0.58, 1.18, 29.97], [1.61, 6.78, 29.23], [5.41, 5.88, 29.16], [1.25, 3.21, 27.71], [5.0, 2.39, 27.74], [0.17, 0.98, 27.08], [4.91, 7.02, 26.69], [4.84, 5.53, 41.21], [3.57, 4.74, 41.41], [3.86, 3.26, 40.82], [2.44, 2.36, 40.78], [0.48, 4.42, 39.15], [4.3, 3.54, 39.16], [3.1, 4.44, 38.44], [1.69, 3.54, 38.45], [4.95, 5.61, 36.89], [3.54, 4.71, 36.88], [3.84, 3.25, 36.13], [2.44, 2.36, 36.14], [0.49, 4.43, 34.59], [4.29, 3.54, 34.57], [3.09, 4.43, 33.82], [1.69, 3.54, 33.84], [4.95, 5.61, 32.28], [3.54, 4.71, 32.27], [3.84, 3.25, 31.52], [2.44, 2.36, 31.53], [0.48, 4.44, 29.97], [4.27, 3.55, 29.97], [4.57, 2.08, 29.26], [3.21, 1.15, 29.23], [4.96, 5.57, 27.54], [3.5, 4.78, 27.64], [3.7, 3.23, 27.06], [2.42, 2.36, 27.1]], "largest_force_eV_per_A": 0.036}, "notes_on_the_results": {"warnings": ["The calculated cell of GaF₃ differs in shape from its measured one by over 5%, so the fit and the strains may not be the real crystal's."]}, "run_times": ["structure search with the learned potential PET-MAD and D3 (148 atoms): 920 s on 16 vCPUs (AMD EPYC).", "r²SCAN+rVV10 potentials and edges of a bulk crystal in our DFT code, 2 runs (4 to 8 atoms): 3 to 7 s each on 16 vCPUs (AMD EPYC).", "HSE06 band edges of a bulk crystal in our DFT code, 2 runs (4 to 8 atoms): 4 to 15 s each on 16 vCPUs (AMD EPYC, Intel Xeon).", "r²SCAN+rVV10 relaxation of a slab in our DFT code, 3 runs (64 to 148 atoms): 41 to 264 s each on 16 vCPUs (AMD EPYC).", "r²SCAN+rVV10 single point of a slab in our DFT code, 3 runs (64 to 148 atoms): 32 to 92 s each on 16 vCPUs (AMD EPYC, Intel Xeon)."]}